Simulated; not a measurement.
{"formula": "La2MnPd3Sn4", "space_group": "P-4m2", "property": "magnetic ground state among collinear orders", "method": {"name": "r²SCAN", "program": "dft", "known_error": "On metals of V to Ni other than oxides and halides in our tests, it told rightly whether a magnet has a net moment or is an antiferromagnet in 82 of 96, made strong magnets' net moments 14% too large on average, and gave moments to 13 of 22 that have no magnetic order. Its competing phases and elements may have used any of our builds. Put on one zero, their energies agreed within 0.13 meV per atom in nine of ten, but about one magnetic run in fifty ended in another state."}, "notes": ["The moments are spins alone, and a site's is that within a sphere whose radius is about 0.4 of its atom's shortest bond.", "A label such as Pd1 counts that element's sites, in the structure's order.", "The values with spin–orbit coupling rest on a further run, with no atom moved and the spins started along c. All the others leave it out.", "Plain r²SCAN's moments in the antiferromagnetic metals that we tested were about right where the measured ones are large, but 1 to 2 μB too high where those are about 2 μB or less. Plain r²SCAN also gives moments, small or large, to many metals that have no magnetic order."], "caution": "Some of these results are doubtful; see the notes after them.", "structure": {"cell": {"a": 4.532, "c": 11.19}, "sites": [["La", "2g", 0, 0.5, 0.2479], ["Mn", "1a", 0, 0, 0], ["Pd", "1b", 0.5, 0.5, 0], ["Pd", "2g", 0, 0.5, 0.6294], ["Sn", "1c", 0.5, 0.5, 0.5], ["Sn", "1d", 0, 0, 0.5], ["Sn", "2g", 0, 0.5, 0.8651]], "relaxed_in": "r²SCAN", "starting_structure": "a calculated one from the Alexandria database"}, "values": {"magnetic_order": "antiferromagnetic", "kind_of_order_is_decided_in_this_method": true, "net_moment_μB_per_formula_unit": 0.0, "site_moments_μB": {"Mn": [4.06, -4.06], "Pd1": [0.06, -0.06], "Sn3": [0.05, -0.05]}, "with_spin_orbit": {"sizes_of_spin_moments_μB": {"Mn": 4.06}}, "without_it_on_the_same_k_points": {"sizes_of_spin_moments_μB": {"Mn": 4.06}}, "list_of_orders": [{"order": "the ground state's order (spins opposed in none of the Mn–Mn pairs at 4.53 Å and all at 11.19 Å)", "energy_meV_per_magnetic_atom": -10.9}, {"order": "spins opposed in none of the Mn–Mn pairs at 4.53 Å and half at 11.19 Å", "energy_meV_per_magnetic_atom": -5.4}, {"order": "parallel spins", "energy_meV_per_magnetic_atom": 0}, {"order": "spins opposed in half of the Mn–Mn pairs at 4.53 Å and all at 11.19 Å", "energy_meV_per_magnetic_atom": 31}, {"order": "spins opposed in all of the Mn–Mn pairs at 4.53 Å and none at 11.19 Å", "energy_meV_per_magnetic_atom": 83}]}, "ground_state": {"method": "r²SCAN", "program": "dft", "energy_above_hull_meV_per_atom": 11}, "notes_on_the_results": {"notes": ["By their coarse meshes of k-points, the list's energies can be several meV off.", "Spins are parallel out to 10.13 Å, and opposed in all of the Mn–Mn pairs at 11.19 Å and in all at 12.07 Å. The spins form alternating (001) layers, 11.2 Å apart.", "This is the lowest state found from seven collinear starts. The list's distances and energies, per Mn, are from rougher runs with fewer k-points, on the structure relaxed from parallel spins. With the full k-points, and relaxed only where that promised a gain, this state lies 12.7 meV per Mn below parallel spins. Relaxing this order promised next to no gain, so its structure is the one to which the parallel start relaxed. The list leaves out further states, from +38 up."]}}